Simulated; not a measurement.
{"formula": "LiInTe2", "space_group": "I-42d", "property": "phonon spectrum", "method": {"name": "harmonic phonons by finite displacements in r²SCAN+rVV10", "program": "The DFT code for the forces and phonopy 4.13 for the dynamical matrices, with our own scripts for the force constants, their interpolation and the sums", "known_error": "In our tests of r²SCAN on insulators without moments, the highest optical frequency at Γ, without any longitudinal shift, was typically 1.3% from the measured one (91 crystals) and the entropy at 298 K 1.2% (62), with nine in ten within about 6 and 4%, but one soft polar mode was 30% too low. Those tests had phonopy's usual interpolation, and not this one, which hasn't been tested against measurement. It's least sure for the softest sound waves, which it can make too stiff or too soft, and so for the displacements, above all in layers, chains or molecules."}, "notes": ["The force constants are from frozen waves at 4 distinct wavevectors, on a superlattice that is at least 12 Å across.", "The LO–TO splitting is from Born charges and ε∞ found by perturbation theory with r²SCAN.", "The optical frequencies at Γ are without the shift of the longitudinal modes.", "The sums over the modes are given whether or not the crystal survives to each temperature, and leave out anharmonicity and thermal expansion.", "An instability between the calculated wavevectors could be missed, as could a weak one to a uniform strain.", "The Debye temperature is that of a Debye spectrum with the same mean frequency, and can lie far from the usual one, which rests on the sound waves.", "Wavevectors q are in the reciprocal axes of the conventional cell.", "The values leave out spin–orbit coupling.", "The remaining notes are on the crystal's structure and ground state.", "The gap in r²SCAN+rVV10 is typically 20 to 30% too narrow, by our tests.", "With spin–orbit coupling a gap in r²SCAN+rVV10 is usually too narrow, so it needn't be nearer the real one than the gap without."], "structure": {"cell": {"a": 6.441, "c": 12.598}, "sites": [["Li", "4a", 0, 0, 0], ["In", "4b", 0, 0, 0.5], ["Te", "8d", 0.2422, 0.25, 0.125]], "relaxed_in": "r²SCAN+rVV10", "starting_structure": "a calculated one from the Materials Project"}, "values": {"has_imaginary_modes": false, "highest_frequency_cm-1": 334, "optical_frequencies_at_gamma_cm-1": [43, 43, 60, 61, 61, 69, 91, 115, 134, 163, 166, 166, 166, 168, 168, 311, 311, 316, 316, 320, 331], "highest_longitudinal_frequency_at_gamma_cm-1": 334, "frequencies_at_zone_boundary_cm-1": {"q = (1/2, 0, 1/2)": [28, 36, 42, 50, 50, 56, 63, 67, 71, 78, 112, 127, 162, 164, 168, 172, 172, 178, 311, 316, 316, 318, 321, 330], "q = (1/2, 1/2, 0)": [32, 32, 32, 32, 43, 43, 61, 61, 88, 88, 123, 123, 165, 165, 170, 170, 172, 172, 314, 314, 315, 315, 330, 330], "q = (0, 0, 1)": [36, 36, 43, 43, 45, 45, 51, 51, 73, 73, 125, 125, 165, 165, 173, 173, 174, 174, 308, 308, 325, 325, 330, 330]}, "dispersion_cm-1": {"(ζ, 0, 0)": {"ζ = 0": [0, 0, 0, 43, 43, 60, 61, 63, 69, 91, 115, 134, 163, 166, 166, 168, 169, 179, 311, 311, 316, 320, 331, 334], "ζ = 1/4*": [20, 22, 31, 46, 50, 51, 59, 66, 72, 87, 114, 132, 162, 165, 168, 170, 170, 179, 311, 313, 316, 319, 327, 333], "ζ = 1/2*": [33, 36, 37, 42, 54, 59, 63, 67, 71, 78, 113, 126, 162, 164, 168, 172, 172, 178, 310, 315, 316, 319, 321, 330], "ζ = 3/4*": [35, 37, 39, 46, 47, 51, 56, 61, 74, 75, 120, 124, 166, 167, 168, 171, 174, 176, 309, 311, 322, 324, 326, 328], "ζ = 1": [36, 36, 43, 43, 45, 45, 51, 51, 73, 73, 125, 125, 165, 165, 173, 173, 174, 174, 308, 308, 325, 325, 330, 330]}, "(ζ, ζ, 0)": {"ζ = 0": [0, 0, 0, 43, 43, 60, 61, 63, 69, 91, 115, 134, 163, 166, 166, 168, 169, 179, 311, 311, 316, 320, 331, 334], "ζ = 1/8*": [12, 17, 25, 44, 47, 54, 58, 66, 71, 89, 115, 133, 163, 165, 166, 169, 170, 179, 311, 312, 317, 319, 329, 333], "ζ = 1/4*": [22, 32, 41, 45, 46, 48, 54, 70, 71, 88, 115, 130, 162, 165, 167, 170, 172, 178, 311, 313, 317, 320, 326, 329], "ζ = 3/8*": [28, 34, 38, 39, 45, 45, 52, 67, 80, 90, 119, 127, 164, 166, 166, 171, 173, 175, 312, 314, 317, 319, 328, 328], "ζ = 1/2": [32, 32, 32, 32, 43, 43, 61, 61, 88, 88, 123, 123, 165, 165, 170, 170, 172, 172, 314, 314, 315, 315, 330, 330]}, "(0, 0, ζ)": {"ζ = 0": [0, 0, 0, 43, 43, 61, 61, 65, 69, 91, 115, 134, 166, 166, 166, 169, 169, 179, 311, 311, 316, 316, 331, 331], "ζ = 1/4*": [11, 11, 19, 44, 44, 59, 59, 63, 67, 91, 116, 133, 166, 166, 167, 169, 169, 178, 310, 310, 318, 318, 331, 331], "ζ = 1/2*": [22, 22, 37, 45, 45, 53, 53, 60, 61, 90, 119, 130, 166, 166, 169, 171, 171, 177, 309, 309, 321, 321, 330, 331], "ζ = 3/4*": [31, 31, 45, 45, 47, 47, 49, 55, 62, 84, 123, 128, 166, 166, 171, 173, 173, 175, 309, 309, 324, 324, 330, 330], "ζ = 1": [36, 36, 43, 43, 45, 45, 51, 51, 73, 73, 125, 125, 165, 165, 173, 173, 174, 174, 308, 308, 325, 325, 330, 330]}}, "density_of_states": {"bin_width_cm-1": 20, "percent_of_modes": [1, 11, 18, 7, 5, 4, 5, 0, 25, 0, 0, 0, 0, 0, 0, 14, 11]}, "mean_frequency_cm-1": 154, "mean_frequency_by_element_cm-1": {"Li": 309, "In": 117, "Te": 95}, "debye_temperature_of_the_mean_frequency_K": 296, "widest_gap_cm-1": 129, "branch_groups": [{"branches": 10, "range_cm-1": [0, 92], "kinetic_energy_percent": {"Te": 72, "In": 26}}, {"branches": 2, "range_cm-1": [112, 134], "kinetic_energy_percent": {"Te": 96}}, {"branches": 6, "range_cm-1": [161, 179], "kinetic_energy_percent": {"In": 55, "Te": 45}}, {"branches": 6, "range_cm-1": [308, 334], "kinetic_energy_percent": {"Li": 96}}], "zero_point_energy_meV_per_atom": 28.6, "vibrational_free_energy_meV_per_atom": {"50 K": 27, "100 K": 20, "200 K": -6, "298 K": -43, "600 K": -199, "1000 K": -464}, "vibrational_entropy_J_per_K_mol_atoms": {"50 K": 8.4, "100 K": 17.9, "200 K": 31.4, "298 K": 40.5, "600 K": 57.3, "1000 K": 69.9}, "isochoric_heat_capacity_J_per_K_mol_atoms": {"50 K": 10.6, "100 K": 16.7, "200 K": 21.8, "298 K": 23.4, "600 K": 24.5, "1000 K": 24.8}, "isochoric_specific_heat_at_298_K_J_per_g_K": 0.248, "mean_on_site_force_constant_N_per_m": {"Li": 40, "In": 118, "Te": 94}, "rms_displacement_along_one_axis_at_298_K_Å": {"Li": 0.175, "In": 0.141, "Te": 0.141}, "rms_displacement_along_one_axis_at_0_K_Å": {"Li": 0.096, "In": 0.045, "Te": 0.045}, "rms_displacement_by_axis_at_298_K_Å": {"Li": {"c": 0.178, "perpendicular to c": 0.174}, "In": {"c": 0.134, "perpendicular to c": 0.145}, "Te": {"c": 0.141, "perpendicular to c": 0.14}}}, "ground_state": {"method": "r²SCAN+rVV10", "program": "dft", "energy_above_hull_meV_per_atom": 0, "magnetic_order": "none"}, "notes_on_the_results": {"notes": ["For the interpolation, each force constant, apart from the dipoles' part, which is summed by Ewald's method, is shared among its pair's periodic images, with weights that fall as the seventh power of their distance, and the shares are then adjusted to meet Born and Huang's conditions of rotational invariance and zero stress. That leaves the modes at the superlattice's own wavevectors as they were calculated.", "The zone's boundary is listed only where a wave doubles the cell. The softest mode there has 60% of its kinetic energy on Te and 39% on In.", "The dispersion's lines are in the reciprocal axes of the conventional cell, and run from Γ up to the wave that doubles the primitive cell. A point with * is interpolated, which is least sure for the lowest branches, and can make a real mode imaginary, or an imaginary one real. At ζ = 0 the longitudinal modes have their shift for that direction."]}, "run_times": {"this_property": ["r²SCAN+rVV10 single point (8 atoms, 128 k-points): 21 s on 4 vCPUs (AMD EPYC).", "r²SCAN+rVV10 single point, 31 runs: from 9 s (8 atoms, 128 k-points) to 25 s (16 atoms, 64 k-points) on 16 vCPUs (AMD EPYC), summing to 9.6 min.", "r²SCAN DFPT permittivity and Born charges with their ground state (8 atoms, 75 k-points, further k-points of its own for the field's response): 1.9 min on 4 vCPUs (AMD EPYC 7R13).", "phonopy, phonon spectrum and thermal properties from given force constants (8 atoms): 2 s on 4 vCPUs (AMD EPYC).", "phonopy, phonon spectrum and thermal properties from given force constants (8 atoms): 3 s on 1 vCPU (Intel Xeon).", "phonopy, phonon density of states from given force constants (8 atoms): 1 s on 1 vCPU (Intel Xeon).", "phonopy, phonon dispersion from given force constants (8 atoms): 1 s on 1 vCPU (Intel Xeon).", "Together these used 2.7 vCPU-hours."]}}